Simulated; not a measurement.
{"formula": "Al2SiO5", "space_group": "Pnnm", "property": "point defect", "of": {"defect": "Er on Al's site", "site": ["Al", "4e", 0, 0, 0.2418]}, "method": {"name": "HSE06 supercell at one k-point, with the atoms held where r²SCAN left them after a search in PBEsol, and corrected for its size, with the 4f electrons of Er held in the core, as many as Er³⁺ has", "program": "VASP 6.6.1, with our DFT code for the band gap and the permittivities, and pydefect 0.10.1 for the correction", "known_error": "This sort of defect wasn't checked systematically, but donors' levels deeper than 0.1 eV were 0.3 eV from measured ones on average, and anion vacancies' 0.5 eV; any level at which the 4f shell of Er gains or loses an electron is missing, and so is any charge that needs one."}, "notes": ["An electron that might trap itself beside it wasn't sought.", "The remaining notes are on the crystal's structure and ground state.", "The gap in r²SCAN is typically 20 to 30% too narrow, by our tests."], "caution": "Some of these results are doubtful; see the notes after them.", "structure": {"cell": {"a": 7.791, "b": 7.897, "c": 5.558}, "sites": [["Al", "4e", 0, 0, 0.2418], ["Al", "4g", 0.1297, 0.3612, 0], ["Si", "4g", 0.2462, 0.7484, 0], ["O", "4g", 0.0773, 0.1371, 0], ["O", "4g", 0.1029, 0.5999, 0], ["O", "4g", 0.4247, 0.6376, 0], ["O", "8h", 0.2298, 0.8666, 0.2396]], "relaxed_in": "r²SCAN", "starting_structure": "a measured one from the Crystallography Open Database"}, "values": {"stable_charges": null, "transition_levels": null}, "ground_state": {"method": "r²SCAN", "program": "our DFT code", "energy_above_hull_meV_per_atom": 0, "magnetic_order": "none"}, "notes_on_the_results": {"notes": ["Charges from +2 to −2 were calculated, in a supercell of 64 atoms whose images lie 9.6 Å apart. There, at one mean-value k-point, away from Γ, VASP relaxed 17 defect structures with PBEsol, and then, with r²SCAN, the best at each charge that the defect held. A relaxation stops, often at its first step in the second functional, once it is predicted to gain under 4 meV more in the first or 8 meV in the second, and that gain is counted. One that runs out of steps may have up to 50 meV left. The size correction (after Kumagai and Oba) uses a static permittivity of 5.4 to 8.6 by axis. Of two sites it is on the one that is lowest at a charge of 0, by 0.43 eV in PBEsol. Its other charges were started only there, and on another site its levels may differ.", "VASP then ran HSE06 on two of the defect's structures and on the perfect cell, with the atoms held. Those are the states that were stable in r²SCAN or might become so, and the hybrid hasn't tested any other charge. The valence-band top is the perfect cell's highest level, moved by r²SCAN's step from its k-point to the true top, and the gap of 6.8 eV is HSE06's by our DFT code.", "Its levels in HSE06 aren't settled, since the study in r²SCAN, with self-interaction taken out, traps a hole on it, and the hybrid binds it less than that study does, and by under 0.6 eV if at all, on a structure from that study.", "Counting from the valence-band top, the study from r²SCAN's energies, in the same gap, has (+1/0) at 1.22 eV. That study's energy at a charge of +1 isn't plain r²SCAN's, whose self-interaction tends to spread a carrier. The trapped hole's energy is taken from its orbital, as calculated in the same structure without that carrier. Not all of that study's levels are settled.", "These further numbers aren't settled. By HSE06's own states, at +1 and 0, (+1/0) lies 0.33 eV above the valence-band top.", "Another form of this crystal is 2 meV per atom lower, so this one may be unstable to a distortion that this supercell can't hold."]}, "run_times": {"this_property": ["Our DFT code, r²SCAN single point (32 atoms, 24 k-points): 11 s on 4 vCPUs (AMD EPYC).", "Our DFT code, HSE06 single point (32 atoms, 16 k-points): 43 s on 16 vCPUs (AMD EPYC).", "Our DFT code, r²SCAN single point with band energies (32 atoms, 54 k-points, bands at 4 k-points): 16 s on 4 vCPUs (AMD EPYC).", "Our DFT code, r²SCAN DFPT Γ-point phonons, permittivity and Born charges with their ground state (32 atoms, 24 k-points, further k-points of its own for the field's response): 50 s on 16 vCPUs (AMD EPYC).", "pydefect, finite-size charge corrections, 21 runs: 2 to 5 s each on 4 vCPUs (AMD EPYC), summing to 54 s.", "Its runs, timed or not, include those on the perfect crystal, and the semilocal search for the defect's structures."]}}